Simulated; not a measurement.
{"formula": "Rb2Ni(SeO4)2·6H2O", "space_group": "P2_1/c", "property": "refractive index and optical absorption", "method": {"name": "r²SCAN+U by independent particles, moved to HSE06's gap, without excitons, local fields, phonons or spin–orbit coupling", "program": "dft", "known_error": "We have no test on magnets, and in our tests on 54 other crystals with direct gaps over 1.2 eV, it missed the refractive index measured below the gap by 3% on average."}, "notes": ["In a magnet one shift for all transitions is crude, and those within an ion's own shell, which colour many such crystals, are missing.", "The onsets share the error of HSE06's gap. In our tests on 44 magnetic insulators of 3d metals, HSE06 missed the measured gap, mostly an edge of absorption, by 0.7 eV on average, and was usually too wide.", "The remaining notes are on the crystal's structure and ground state.", "In our tests on oxides of divalent Mn or Ni, the gap in r²SCAN with a U was mostly too narrow, by up to 1.8 eV.", "r²SCAN+U can choose the wrong magnetic order, or give one to a crystal that really has none."], "caution": "The crystal's structure or ground state is in some doubt; see the notes after the results.", "structure": {"cell": {"a": 6.348, "b": 12.548, "c": 9.255, "beta": 105.22}, "sites": [["Rb", "4e", 0.343, 0.1553, 0.6359], ["Ni", "2a", 0, 0, 0], ["H", "4e", 0.0018, 0.6821, 0.6432], ["H", "4e", 0.0715, 0.5932, 0.7659], ["H", "4e", 0.0911, 0.1246, 0.2401], ["H", "4e", 0.3121, 0.0883, 0.2051], ["H", "4e", 0.3355, 0.5543, 0.4052], ["H", "4e", 0.3227, 0.6379, 0.5269], ["Se", "4e", 0.2693, 0.6369, 0.0945], ["O", "4e", 0.0269, 0.1078, 0.8339], ["O", "4e", 0.0378, 0.6802, 0.124], ["O", "4e", 0.1606, 0.1104, 0.1592], ["O", "4e", 0.2233, 0.5643, 0.9417], ["O", "4e", 0.294, 0.5625, 0.4995], ["O", "4e", 0.4029, 0.5627, 0.2364], ["O", "4e", 0.4252, 0.7395, 0.0811]], "relaxed_in": "r²SCAN+U (U = 2.4 eV on Ni)", "starting_structure": "a measured one from the Crystallography Open Database"}, "values": {"refractive_index_at_long_wavelengths": 1.56, "electronic_permittivity": 2.43, "refractive_index_at_589_nm": 1.57, "refractive_index_at_589_nm_by_polarisation": {"perpendicular to the bc plane": 1.57, "along b": 1.57, "along c": 1.58}, "birefringence_at_long_wavelengths": 0.011, "birefringence_at_589_nm": 0.012, "abbe_number": 62, "onset_of_direct_absorption_at_1_per_μm_eV": 6.71, "onset_above_band_gap_eV": 1.15, "onset_of_direct_absorption_at_10_per_μm_eV": 7.22, "direct_absorption_at_589_nm_per_μm": 0, "efficiency_of_an_ideal_solar_cell_0.5_μm_thick_by_direct_absorption_percent": 0.0}, "measured": ["Measured: size of the birefringence 0.0192 (monoclinic Tutton's salt, single crystal, at 589 nm)."], "ground_state": {"method": "r²SCAN+U", "program": "dft", "energy_above_hull_meV_per_atom": 0, "magnetic_order": "ferromagnetic", "kind_of_order_is_decided_in_this_method": false}, "notes_on_the_results": {"notes": ["Every transition is moved up by 1.22 eV, which makes the least direct gap 5.68 eV, as in HSE06. The band gap in HSE06 is 5.56 eV, and without phonons nothing is absorbed between the two.", "The transition across r²SCAN+U's least direct gap, at Γ, is forbidden or nearly so: its Kane energy 2|p|²/m is under 0.01 eV. The first transition at that point whose mean Kane energy is 1 eV or more lies 1.37 eV higher.", "Direct absorption that is under 1 per μm, but can still matter in a thick piece, begins at the least direct gap of 5.68 eV.", "Some polarisation reaches 1 per μm at 6.58 eV, and at 6.76 eV all of them do, a spread of 0.18 eV. The first polarisation lies at 27° from c and the last at 25° from a, 76° apart. In between, the strongest absorption falls back to 1.1 per μm, at 6.68 eV.", "Up to 13 eV, the mean ε₂, smoothed by 0.1 eV, has peaks of 2.0 at 8.4 eV, 2.3 at 9.9 eV and 2.1 at 11.8 eV.", "The remaining notes are on the crystal's structure and ground state.", "The magnetic order is undecided, since the lowest states are too close to rank with confidence."]}, "run_times": {"this_property": ["HSE06 single point with band energies (62 atoms, 12 k-points, bands at 6 k-points, spin-polarised): 96 s on 32 vCPUs (AMD EPYC).", "r²SCAN+U single point with independent-particle optics (62 atoms, 63 k-points, 339 bands, k·p interpolation between the k-points, spin-polarised): 3.2 min on 16 vCPUs (AMD EPYC).", "r²SCAN+U single point with independent-particle optics (62 atoms, 63 k-points, 1 k-point for the optics, 108 empty bands, spin-polarised): 3.0 min on 16 vCPUs (AMD EPYC).", "Together these used 2.5 vCPU-hours."]}}